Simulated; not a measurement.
{"formula": "CaTaRh", "space_group": "P4/nmm", "property": "optical response and colour of a metal", "method": {"name": "r²SCAN", "program": "dft", "known_error": "In our tests on 21 metals, its reflectance near 633 nm missed the measured one by 4 percentage points in the median, but by 19 to 28 in copper, TiN and AuAl₂, and in an earlier test by 38 in VN."}, "notes": ["The spectrum is that of independent particles, without local fields or spin–orbit coupling. The free electrons' damping isn't calculated, but taken as 0.1 eV. The transitions between bands are smeared by 0.1 eV, and their lifetimes, which would smooth peaks and dips, are left out.", "A reflectance is a flat surface's at normal incidence, and the colour is that of its mirror reflection in daylight. They and ε are means over polarisations. The film is free-standing and has that mean ε, and the sunlight is AM1.5G. The sphere is far smaller than the wavelength, and a value for a range is a mean over photon energy. The dip is the lowest clear local minimum from 390 to 750 nm, and its place is only rough.", "The lowest plasmon is taken as the first energy at which ε₁ rises through zero with an ε₂ under 2, or under 5 if that zero is sharp. The strongest peak of energy loss can lie far higher. Over 8 eV ε₁ often grazes zero, so the plasmon can be many eV wide, and another zero could have counted. Its energy hasn't been tested against measurement."], "values": {"unscreened_plasma_energy_of_free_electrons_eV": 4.0, "least_unscreened_plasma_energy_over_polarisations_eV": 1.66, "polarisation_of_plasmon_and_onset": "across c", "lowest_plasmon_eV": 13.01, "interband_onset_eV": null, "reflectance_percent": {"450 nm": 36, "550 nm": 47, "633 nm": 48, "650 nm": 47}, "permittivity_at_633_nm": {"ε1": 6.7, "ε2": 16}, "dip_in_reflectance": {"wavelength_nm": 480, "reflectance_percent": 34}, "interband_ε2": {"0.5 eV": 20, "0.75 eV": 15, "1 eV": 7.8, "1.25 eV": 10, "1.5 eV": 11, "2 eV": 16, "3 eV": 11, "5 eV": 8.0}, "colour_CIELAB": {"L*": 73, "a*": 2, "b*": 10, "C*": 11}, "sunlight_absorbed_by_an_opaque_piece_percent": 53, "daylight_through_a_10_nm_film_percent": 31, "width_of_hyperbolic_range_eV": 0.06, "absorption_of_a_small_sphere_in_water_um2_per_um3": {"400 to 700 nm": 16, "700 to 1350 nm": 7.5}, "mean_interband_ε2_from_800_to_2500_nm": 12}, "structure": {"origin_choice": 2, "cell": {"a": 4.466, "c": 7.008}, "sites": [["Ca", "2c", 0.25, 0.25, 0.3609], ["Ta", "2a", 0.75, 0.25, 0], ["Rh", "2c", 0.25, 0.25, 0.8255]], "relaxed_in": "r²SCAN", "starting_structure": "a calculated one from the Alexandria database"}, "ground_state": {"method": "r²SCAN", "program": "dft", "energy_above_hull_meV_per_atom": 70, "magnetic_order": "none"}, "notes_on_the_results": {"notes": ["The free electrons' plasma energy is 4.00 eV (4.8 across c and 1.7 along c). The plasmon is given for light polarised across c, where the crystal conducts best. That polarisation's ε₁ first rises through zero at 1.19 eV, but with an ε₂ of 13 that is too damped to count as a plasmon. The lowest zero that is sharp, or has little loss, is the plasmon at 13.01 eV.", "Up to 8 eV, the mean ε₂ of the transitions between bands has 6 peaks, of which the lowest in energy and the most prominent are 22 at 0.6 eV, 16 at 2.0 eV, 15 at 4.1 eV and 12 at 5.6 eV. For light polarised across c, the ε₂ of the transitions between bands is already over 1 at 0.3 eV, the lowest energy that is looked at, so no onset is given. A clear window, in which it stays under 1 just above the plasmon, is looked for only where the plasmon lies under 5 eV.", "Between 0.5 and 5 eV, a small sphere of it in water absorbs with its most prominent peak at 2.36 eV, where its cross-section for each volume is 22 μm² per μm³ and ε is 0.52 + 7.1i for the polarisation that absorbs most. By 5 eV that cross-section has risen further, to 57. The sphere's plasmon needs ε₁ near −3.5 and a small ε₂.", "From 0.42 eV to 0.48 eV the crystal is hyperbolic: ε₁ is negative for one polarisation and positive for another, and in both larger in size than ε₂. The loss matters least at 0.44 eV, where ε is −90 + 43i across c and 21 + 20i along c. Its lower end is set by the positive ε₁, and just beyond it ε is 19 + 19i along c. Its upper end is set by the positive ε₁, and just beyond it ε is 24 + 24i along c."]}, "run_times": {"this_property": ["r²SCAN single point with independent-particle optics (6 atoms, 400 k-points, 100-point k-mesh for the optics, 111 bands, k·p interpolation between the k-points): 42 s on 4 vCPUs (AMD EPYC)."]}}